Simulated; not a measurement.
{"formula": "FeMoF5", "space_group": "C2/c", "property": "electronic permittivity and Born charges", "method": {"name": "HSE06 perturbation theory, with the ions held, on the structure from r²SCAN+U (U = 2.5 eV on Fe and 2.7 eV on Mo), in its magnetic order", "program": "dft", "known_error": "In our tests of HSE06 on 15 magnetic insulators, beside four in which it gave no value or didn't finish, the electronic permittivity was typically 6% from the measured one, and no crystal's mean error was much over 10%, except in two compounds of Eu, whose values were 20 and 51% too high, but no tested crystal had a moment on a 4d or 5d metal."}, "notes": ["The indices and the reflectance, at normal incidence, hold well below the gap and above the vibrations, and the polarisability is by Clausius and Mossotti's relation. A single permittivity is a mean over directions, and the single index and the reflectance follow from the mean electronic permittivity. The principal indices are listed lowest first, and the birefringence is their spread.", "Tensors have x along a and y in the plane of a and b, and a Born tensor is that of the atom at its site's listed position, with a row for each direction of the field. An element's sites are numbered in the structure's order.", "The remaining notes are on the crystal's structure and ground state.", "The gap in r²SCAN+U may be too narrow, but a U on Mo or W can also open a gap in a crystal that is really a metal.", "r²SCAN+U can choose the wrong magnetic order, or give one to a crystal that really has none."], "caution": "Some of these results are doubtful; see the notes after them.", "structure": {"cell": {"a": 8.738, "b": 6.626, "c": 7.745, "beta": 115.49}, "sites": [["Fe", "4e", 0, 0.4954, 0.25], ["Mo", "4a", 0, 0, 0], ["F", "4e", 0, 0.1063, 0.25], ["F", "8f", 0.0197, 0.3049, 0.9648], ["F", "8f", 0.2427, 0.4574, 0.36]], "relaxed_in": "r²SCAN+U (U = 2.5 eV on Fe and 2.7 eV on Mo)", "starting_structure": "a calculated one from the Alexandria database"}, "values": {"electronic_permittivity": 2.45, "refractive_index": 1.57, "principal_refractive_indices": [1.55, 1.568, 1.578], "birefringence": 0.028, "reflectance_below_the_gap": 0.049, "electronic_polarisability_Å3_per_formula_unit": 7.87, "electronic_permittivity_tensor": [[2.46, 0, 0.04], [0, 2.46, 0], [0.04, 0, 2.43]], "born_charges_e": [{"site": "Fe", "mean": 2.53, "tensor": [[2.87, 0, 0.22], [0, 2.3, 0], [0.28, 0, 2.44]]}, {"site": "Mo", "mean": 3.39, "tensor": [[3.32, -0.3, 0.1], [-0.08, 3.47, 0.22], [0.06, 0.25, 3.4]]}, {"site": "F1", "mean": -1.22, "tensor": [[-0.79, 0, 0.77], [0, -0.84, 0], [0.76, 0, -2.04]]}, {"site": "F2", "mean": -1.17, "tensor": [[-0.67, -0.22, 0.19], [-0.17, -1.88, 0.27], [0.19, 0.3, -0.97]]}, {"site": "F3", "mean": -1.18, "tensor": [[-2.02, -0.06, -0.73], [0.01, -0.59, 0.01], [-0.74, -0.03, -0.93]]}]}, "ground_state": {"method": "r²SCAN+U", "program": "dft", "energy_above_hull_meV_per_atom": 61, "magnetic_order": "ferrimagnetic"}, "notes_on_the_results": {"notes": ["The structure's stability wasn't tested in HSE06. In r²SCAN+U a vibration at Γ is imaginary, at 39i cm⁻¹."]}, "run_times": {"this_property": ["HSE06 single point (14 atoms, 16 k-points, spin-polarised): 72 s on 16 vCPUs (AMD EPYC).", "HSE06 DFPT permittivity and Born charges with their ground state (14 atoms, 16 k-points, further k-points of its own for the field's response, spin-polarised): 3.9 min on 16 vCPUs (Intel Xeon).", "Together these used 81 vCPU-minutes."]}}